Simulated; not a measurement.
{"formula": "SrCr2F6", "space_group": "C2/m", "property": "dielectric response", "method": {"name": "r²SCAN+U (U = 1 eV on Cr) finite displacements for the vibrations and the Born charges, by forces and Berry phases, and HSE06 perturbation theory for the electronic permittivity, at 0 K, in its magnetic order", "program": "dft", "known_error": "In our tests of this method on magnetic insulators in which HSE06 gave a value, most of them with a U, the electronic permittivity was typically 5% from the measured one (12 crystals, whose mean errors reached 10%), and the static one typically 7% (15, many measured at room temperature, whose mean errors reached 21%)."}, "notes": ["Perturbation theory here doesn't take r²SCAN with spin, so the electronic permittivity is HSE06's, on the same structure.", "The indices and the reflectance, at normal incidence, hold well below the gap and above the vibrations, and the polarisability is by Clausius and Mossotti's relation. A single permittivity is a mean over directions, and the single index and the reflectance follow from the mean electronic permittivity. The principal indices are listed lowest first, and the birefringence is their spread.", "Tensors have x along a and y in the plane of a and b, and a Born tensor is that of the atom at its site's listed position, with a row for each direction of the field. An element's sites are numbered in the structure's order.", "The listed frequencies are harmonic, at Γ and transverse, with each degenerate set given once. Stability away from Γ wasn't calculated.", "The remaining notes are on the crystal's structure and ground state.", "In our tests on five chlorides and bromides, the gap in r²SCAN with a U was up to 1.5 eV too narrow. We have tested no fluoride, whose gap may be several eV too narrow.", "r²SCAN+U can choose the wrong magnetic order, or give one to a crystal that really has none."], "caution": "The crystal's structure or ground state is in some doubt; see the notes after the results.", "structure": {"cell": {"a": 5.936, "b": 9.096, "c": 5.14, "beta": 94.42}, "sites": [["Sr", "2a", 0, 0, 0], ["Cr", "4h", 0, 0.3325, 0.5], ["F", "4i", 0.3561, 0, 0.2876], ["F", "8j", 0.1556, 0.1824, 0.7218]], "relaxed_in": "r²SCAN+U (U = 1 eV on Cr)", "starting_structure": "a calculated one from the Alexandria database"}, "values": {"static_permittivity": 6.53, "electronic_permittivity": 2.16, "ionic_permittivity": 4.37, "refractive_index": 1.47, "principal_refractive_indices": [1.444, 1.478, 1.482], "birefringence": 0.038, "reflectance_below_the_gap": 0.036, "electronic_polarisability_Å3_per_formula_unit": 9.19, "static_permittivity_tensor": [[7.22, 0, 0.43], [0, 5.44, 0], [0.43, 0, 6.93]], "electronic_permittivity_tensor": [[2.18, 0, -0.02], [0, 2.2, 0], [-0.02, 0, 2.09]], "born_charges_e": [{"site": "Sr", "mean": 2.53, "tensor": [[2.35, 0, -0.01], [0, 2.52, 0], [-0.08, 0, 2.71]]}, {"site": "Cr", "mean": 2.07, "tensor": [[2.08, 0, 0.23], [0, 2.41, 0], [0.2, 0, 1.72]]}, {"site": "F1", "mean": -1.05, "tensor": [[-0.91, 0, -0.4], [0, -1.32, 0], [-0.4, 0, -0.92]]}, {"site": "F2", "mean": -1.14, "tensor": [[-1.18, 0.12, 0.09], [0.09, -1.17, 0.43], [0.12, 0.43, -1.07]]}], "infrared_active_frequencies_cm-1": [78, 126, 131, 158, 192, 200, 225, 244, 361, 411, 458, 461], "permittivity_that_each_adds": [1.29, 0.55, 0.1, 0.12, 0.01, 1.02, 0.42, 0.1, 0.04, 0.15, 0.27, 0.31], "other_optical_frequencies_cm-1": [82, 141, 158, 175, 181, 224, 246, 264, 331, 437, 452, 487], "highest_polar_longitudinal_frequency_cm-1": 565}, "ground_state": {"method": "r²SCAN+U", "program": "dft", "energy_above_hull_meV_per_atom": 71, "magnetic_order": "antiferromagnetic"}, "notes_on_the_results": {"notes": ["Of the 4.37 that the ions add to the mean permittivity, 1.29 comes from the vibration at 78 cm⁻¹ (kinetic energy 67% F and 32% Sr), 1.02 from that at 200 cm⁻¹ (51% F and 44% Cr) and 0.55 from that at 126 cm⁻¹ (48% Sr and 47% F). The polar vibrations' mean frequency, weighted by what each adds and taken over inverse squares, is 122 cm⁻¹.", "The lowest optical vibration's kinetic energy is 67% F and 32% Sr, and the highest one's 74% F and 26% Cr.", "The structure's symmetry forbids piezoelectricity.", "For comparison, the crystal was relaxed again and calculated wholly in PBEsol, with a U of 2.8 eV on Cr. Its volume there is 0.3% smaller. Its gap on the k-mesh is then 2.78 eV. That gives a mean electronic permittivity of 2.37 and a static one of 6.76, with the lowest vibration at 84 cm⁻¹. That relaxation, and any run in PBEsol with phonons or Berry phases, count in this record's times, but not in its values.", "The remaining notes are on the crystal's structure and ground state.", "The lowest calculated mixture of competing phases rests on the fitted energy of Cr, with which that metal's compounds are usually off by 0.1 eV for each of its atoms, and seldom by over 0.3. Alloys and other metal-rich compounds of Cr are left out in r²SCAN+U, and one of them might lower the mixture."]}, "run_times": {"this_property": ["r²SCAN+U finite-difference Γ-point phonons with their ground state (18 atoms, 60 k-points, spin-polarised): 6.5 min on 16 vCPUs (Intel Xeon).", "r²SCAN+U single point with Berry-phase polarisation, 16 runs (18 atoms, 120 k-points, spin-polarised): 18 s to 1.9 min each on 16 vCPUs, summing to 13 min.", "HSE06 single point (18 atoms, 18 k-points, spin-polarised): 3.3 min on 16 vCPUs (Intel Xeon).", "HSE06 DFPT permittivity and Born charges with their ground state (18 atoms, 18 k-points, further k-points of its own for the field's response, spin-polarised): 4.4 min on 32 vCPUs (Intel Xeon).", "PBEsol+U single point, 4 runs (18 atoms, spin-polarised): from 5 s (24 k-points, light settings) to 14 s (36 k-points) on 4 vCPUs (Intel Xeon), summing to 35 s.", "PBEsol+U single point (18 atoms, 144 k-points, spin-polarised): 11 s on 16 vCPUs (AMD EPYC).", "PBEsol+U search for the lowest filling of the orbitals, 2 runs (18 atoms, 12 k-points, spin-polarised, light settings): 4 to 15 s each on 4 vCPUs (Intel Xeon).", "PBEsol+U relaxation (18 atoms, 36 k-points, spin-polarised, 6 steps): 9 s on 16 vCPUs (AMD EPYC).", "PBEsol+U single point with band energies, 2 runs (18 atoms, 144 k-points, spin-polarised): 21 s (bands at 99 k-points) and 37 s (bands at 45 k-points) on 16 vCPUs.", "PBEsol+U DFPT Γ-point phonons, permittivity and Born charges with their ground state (18 atoms, 60 k-points, further k-points of its own for the field's response, spin-polarised): 91 s on 16 vCPUs (Intel Xeon).", "Together these used 9.1 vCPU-hours."]}}